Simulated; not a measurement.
{"series": "Al0.75Sc0.25N with 8 La on cation sites, in a cell of 48 formula units, as a film", "what_changes": "the strain", "about": "These values are gathered from the members' own records, and the series may have further members that aren't given here. A pair of members is compared in the methods that have both. The methods disagree on it if two put it in opposite orders, each by more than any stated margin, and it's otherwise too close to tell if one is within that margin. Signs are counted likewise. A percentage is null where the mean size is within the margin. Agreement between methods doesn't show that they're right.", "quantities": [{"quantity": "the wurtzite phase's gap, in eV", "methods_and_checks": ["DFT, from structures that the learned potential PET-MAD proposed. Each semilocal functional has its own relaxations, and any other method is a single point on those of r²SCAN+rVV10. A film is a bulk cell, strained from its own composition's stress-free wurtzite phase. The gap counts a defect's level. The nearest checks against measurements follow. The HSE06 gap, against AlScN, AlBN, AlYN and ZnMgO films: 12% off on 13 values (mark 10%); the changes are 39% off; 7 of 8 go the right way. This missed our marks."], "members": [{"member": "-3%", "r²SCAN+rVV10": 2.52, "r²SCAN": 2.55, "PBEsol": 2.09, "LDA": 2.12, "HSE06": 3.3}, {"member": "-2%", "r²SCAN+rVV10": 2.51, "r²SCAN": 2.54, "PBEsol": 2.08, "LDA": 2.11, "HSE06": 3.29}, {"member": "-1%", "r²SCAN+rVV10": 2.51, "r²SCAN": 2.54, "PBEsol": 2.07, "LDA": 2.11, "HSE06": 3.28}, {"member": "0%", "r²SCAN+rVV10": 2.5, "r²SCAN": 2.54, "PBEsol": 2.08, "LDA": 2.11, "HSE06": 3.28}, {"member": "1%", "r²SCAN+rVV10": 2.51, "r²SCAN": 2.54, "PBEsol": 2.08, "LDA": 2.12, "HSE06": 3.28}, {"member": "2%", "r²SCAN+rVV10": 2.51, "r²SCAN": 2.54, "PBEsol": 2.09, "LDA": 2.12, "HSE06": 3.28}, {"member": "3%", "r²SCAN+rVV10": 2.32, "r²SCAN": 2.36, "PBEsol": 1.96, "LDA": 1.99, "HSE06": 3.08}], "agreement": {"margin": 0.03, "all methods": {"on_each_member's_sign": {"agree": 7, "disagree": 0}, "on_each_pair's_order": {"agree": 6, "disagree": 0, "too_close_to_tell": 15}}, "r²SCAN against r²SCAN+rVV10": {"on_each_member's_sign": {"agree": 7, "disagree": 0}, "on_each_pair's_order": {"agree": 6, "disagree": 0, "too_close_to_tell": 15}, "mean_difference": 0.0329, "mean_absolute_difference_as_percent_of_the_mean_size": 1.3, "mean_absolute_difference_in_changes_between_members_as_percent_of_their_mean_size": 8.1}, "PBEsol against r²SCAN+rVV10": {"on_each_member's_sign": {"agree": 7, "disagree": 0}, "on_each_pair's_order": {"agree": 6, "disagree": 0, "too_close_to_tell": 15}, "mean_difference": -0.419, "mean_absolute_difference_as_percent_of_the_mean_size": 16.9, "mean_absolute_difference_in_changes_between_members_as_percent_of_their_mean_size": 43.5}, "LDA against r²SCAN+rVV10": {"on_each_member's_sign": {"agree": 7, "disagree": 0}, "on_each_pair's_order": {"agree": 6, "disagree": 0, "too_close_to_tell": 15}, "mean_difference": -0.386, "mean_absolute_difference_as_percent_of_the_mean_size": 15.5, "mean_absolute_difference_in_changes_between_members_as_percent_of_their_mean_size": 38.7}, "HSE06 against r²SCAN+rVV10": {"on_each_member's_sign": {"agree": 7, "disagree": 0}, "on_each_pair's_order": {"agree": 6, "disagree": 0, "too_close_to_tell": 15}, "mean_difference": 0.773, "mean_absolute_difference_as_percent_of_the_mean_size": 31.1, "mean_absolute_difference_in_changes_between_members_as_percent_of_their_mean_size": 14.5}}}, {"quantity": "the barrier to uniform reversal by the layered hexagonal structure, in meV per formula unit", "methods_and_checks": ["DFT, from structures that the learned potential PET-MAD proposed. Each semilocal functional has its own relaxations, and any other method is a single point on those of r²SCAN+rVV10. A film is a bulk cell, strained from its own composition's stress-free wurtzite phase. A barrier is its top over the starting state, so it leaves out the larger climb from any lower structure on the way. Barriers have no measured values. The nearest checks against measurements follow, for r²SCAN+rVV10. The steepest slope of a uniform reversal's energy against its polarisation, in stress-free cells, against alloy films' coercive fields: 4.0 times as large on 9 values (mark 50%). This missed our marks. In clamped AlScN it's 6 times. Films switch by nuclei and moving walls. That slope's relative changes, against those of coercive fields: the changes are 39% off; 12 of 14 go the right way. This met our marks."], "members": [{"member": "-3%", "r²SCAN+rVV10": 413.2, "r²SCAN": 388.8, "PBEsol": 390.6, "LDA": 403.1, "HSE06": 405.9}, {"member": "-2%", "r²SCAN+rVV10": 389.6, "r²SCAN": 377.8, "PBEsol": 363.7, "LDA": 373.8, "HSE06": 385.6}, {"member": "-1%", "r²SCAN+rVV10": 349.2, "r²SCAN": 345.4, "PBEsol": 316.4, "LDA": 322.6, "HSE06": 348.1}, {"member": "0%", "r²SCAN+rVV10": 307.1, "r²SCAN": 307.0, "PBEsol": 270.0, "LDA": 274.1, "HSE06": 306.7}, {"member": "1%", "r²SCAN+rVV10": 263.5, "r²SCAN": 265.5, "PBEsol": 225.7, "LDA": 227.5, "HSE06": 262.8}, {"member": "2%", "r²SCAN+rVV10": 221.7, "r²SCAN": 225.0, "PBEsol": 184.5, "LDA": 183.8, "HSE06": 221.1}, {"member": "3%", "r²SCAN+rVV10": 184.5, "r²SCAN": 189.9, "PBEsol": 147.3, "LDA": 147.5, "HSE06": 184.9}], "agreement": {"margin": 2.0, "all methods": {"on_each_member's_sign": {"agree": 7, "disagree": 0}, "on_each_pair's_order": {"agree": 21, "disagree": 0}}, "r²SCAN against r²SCAN+rVV10": {"on_each_member's_sign": {"agree": 7, "disagree": 0}, "on_each_pair's_order": {"agree": 21, "disagree": 0}, "mean_difference": -4.2, "mean_absolute_difference_as_percent_of_the_mean_size": 2.4, "mean_absolute_difference_in_changes_between_members_as_percent_of_their_mean_size": 11.3}, "PBEsol against r²SCAN+rVV10": {"on_each_member's_sign": {"agree": 7, "disagree": 0}, "on_each_pair's_order": {"agree": 21, "disagree": 0}, "mean_difference": -32.9, "mean_absolute_difference_as_percent_of_the_mean_size": 10.8, "mean_absolute_difference_in_changes_between_members_as_percent_of_their_mean_size": 6.6}, "LDA against r²SCAN+rVV10": {"on_each_member's_sign": {"agree": 7, "disagree": 0}, "on_each_pair's_order": {"agree": 21, "disagree": 0}, "mean_difference": -28.1, "mean_absolute_difference_as_percent_of_the_mean_size": 9.2, "mean_absolute_difference_in_changes_between_members_as_percent_of_their_mean_size": 12.2}, "HSE06 against r²SCAN+rVV10": {"on_each_member's_sign": {"agree": 7, "disagree": 0}, "on_each_pair's_order": {"agree": 21, "disagree": 0}, "mean_difference": -1.96, "mean_absolute_difference_as_percent_of_the_mean_size": 0.7, "mean_absolute_difference_in_changes_between_members_as_percent_of_their_mean_size": 2.8}}}, {"quantity": "the barrier on the lowest free path found, in meV per formula unit", "methods_and_checks": ["DFT, from structures that the learned potential PET-MAD proposed. Each semilocal functional has its own relaxations, and any other method is a single point on those of r²SCAN+rVV10. A film is a bulk cell, strained from its own composition's stress-free wurtzite phase. A barrier is its top over the starting state, so it leaves out the larger climb from any lower structure on the way. On a free path the rows of atoms needn't reverse in step, so its barrier depends on the cell's size. The main method is r²SCAN+rVV10. The other methods have only the saddle that is highest in the main one. Barriers have no measured values. The nearest checks against measurements follow, for r²SCAN+rVV10. The steepest slope of a uniform reversal's energy against its polarisation, in stress-free cells, against alloy films' coercive fields: 4.0 times as large on 9 values (mark 50%). This missed our marks. In clamped AlScN it's 6 times. Films switch by nuclei and moving walls. That slope's relative changes, against those of coercive fields: the changes are 39% off; 12 of 14 go the right way. This met our marks."], "members": [{"member": "-3%", "note": "Its own record lists a doubt. In PET-MAD the free path passes through a structure 34 meV per formula unit below both polar states. The barrier that is given counts from the start, and the climb out of that structure is larger. On the free path HSE06 has only a point at the r²SCAN+rVV10 top, and is much lower there. Its own top may lie elsewhere on that path and be higher. The free path's top lies at 0.49 eV a cell in PET-MAD and 0.86 in r²SCAN+rVV10, where an atom has moved 0.12 Å from the path. So the search is a poor guide here, and it wasn't tested that this saddle still joins the two states.", "r²SCAN+rVV10": 17.8, "r²SCAN": 13.8, "PBEsol": 18.0, "LDA": 19.8, "HSE06": 11.5}, {"member": "-2%", "note": "Its own record lists a doubt. In PET-MAD the free path passes through a structure 28 meV per formula unit below both polar states. The barrier that is given counts from the start, and the climb out of that structure is larger.", "r²SCAN+rVV10": 25.1, "r²SCAN": 20.6, "PBEsol": 26.6, "LDA": 28.9, "HSE06": 19.7}, {"member": "-1%", "note": "Its own record lists a doubt. In PET-MAD the free path passes through a structure 27 meV per formula unit below both polar states. The barrier that is given counts from the start, and the climb out of that structure is larger. The free path's top lies at 0.62 eV a cell in PET-MAD and 1.12 in r²SCAN+rVV10, where an atom has moved 0.18 Å from the path. So the search is a poor guide here, and it wasn't tested that this saddle still joins the two states.", "r²SCAN+rVV10": 23.5, "r²SCAN": 18.9, "PBEsol": 24.9, "LDA": 26.8, "HSE06": 18.0}, {"member": "0%", "r²SCAN+rVV10": 27.3, "r²SCAN": 23.2, "PBEsol": 30.3, "LDA": 31.5, "HSE06": 22.7}, {"member": "1%", "r²SCAN+rVV10": 26.9, "r²SCAN": 23.0, "PBEsol": 29.6, "LDA": 31.0, "HSE06": 22.5}, {"member": "2%", "r²SCAN+rVV10": 20.8, "r²SCAN": 17.7, "PBEsol": 23.0, "LDA": 23.5, "HSE06": 17.5}, {"member": "3%", "r²SCAN+rVV10": 23.1, "r²SCAN": 19.9, "PBEsol": 24.4, "LDA": 25.5, "HSE06": 19.2}], "agreement": {"margin": 2.0, "all methods": {"on_each_member's_sign": {"agree": 7, "disagree": 0}, "on_each_pair's_order": {"agree": 14, "disagree": 0, "too_close_to_tell": 7}}, "r²SCAN against r²SCAN+rVV10": {"on_each_member's_sign": {"agree": 7, "disagree": 0}, "on_each_pair's_order": {"agree": 15, "disagree": 0, "too_close_to_tell": 6}, "mean_difference": -3.91, "mean_absolute_difference_as_percent_of_the_mean_size": 16.7, "mean_absolute_difference_in_changes_between_members_as_percent_of_their_mean_size": 17.1}, "PBEsol against r²SCAN+rVV10": {"on_each_member's_sign": {"agree": 7, "disagree": 0}, "on_each_pair's_order": {"agree": 14, "disagree": 0, "too_close_to_tell": 7}, "mean_difference": 1.76, "mean_absolute_difference_as_percent_of_the_mean_size": 7.5, "mean_absolute_difference_in_changes_between_members_as_percent_of_their_mean_size": 28.1}, "LDA against r²SCAN+rVV10": {"on_each_member's_sign": {"agree": 7, "disagree": 0}, "on_each_pair's_order": {"agree": 15, "disagree": 0, "too_close_to_tell": 6}, "mean_difference": 3.21, "mean_absolute_difference_as_percent_of_the_mean_size": 13.7, "mean_absolute_difference_in_changes_between_members_as_percent_of_their_mean_size": 26.0}, "HSE06 against r²SCAN+rVV10": {"on_each_member's_sign": {"agree": 7, "disagree": 0}, "on_each_pair's_order": {"agree": 14, "disagree": 0, "too_close_to_tell": 7}, "mean_difference": -4.77, "mean_absolute_difference_as_percent_of_the_mean_size": 20.3, "mean_absolute_difference_in_changes_between_members_as_percent_of_their_mean_size": 30.9}}}, {"quantity": "the polarisation that reverses by the layered hexagonal structure, in μC/cm²", "methods_and_checks": ["DFT, from structures that the learned potential PET-MAD proposed. Each semilocal functional has its own relaxations, and any other method is a single point on those of r²SCAN+rVV10. A film is a bulk cell, strained from its own composition's stress-free wurtzite phase. The nearest checks against measurements follow, for r²SCAN+rVV10. The polarisation, against the remanent one of AlScN, AlBN, AlYN, AlGdN, GaScN and ZnMgO films: 7% off on 15 values (mark 10%); the changes are 37% off; 6 of 6 go the right way. This met our marks."], "members": [{"member": "-3%", "r²SCAN+rVV10": 120.2, "r²SCAN": 119.7, "PBEsol": 119.3, "LDA": 121.2}, {"member": "-2%", "r²SCAN+rVV10": 114.8, "r²SCAN": 114.4, "PBEsol": 113.7, "LDA": 115.4}, {"member": "-1%", "r²SCAN+rVV10": 109.4, "r²SCAN": 109.2, "PBEsol": 108.1, "LDA": 109.6}, {"member": "0%", "r²SCAN+rVV10": 104.1, "r²SCAN": 104.0, "PBEsol": 102.4, "LDA": 103.7}, {"member": "1%", "r²SCAN+rVV10": 98.7, "r²SCAN": 98.7, "PBEsol": 96.6, "LDA": 97.7}, {"member": "2%", "r²SCAN+rVV10": 93.2, "r²SCAN": 93.5, "PBEsol": 90.6, "LDA": 91.4}, {"member": "3%", "r²SCAN+rVV10": 87.4, "r²SCAN": 87.7, "PBEsol": 84.3, "LDA": 84.8}], "agreement": {"margin": 0.3, "all methods": {"on_each_member's_sign": {"agree": 7, "disagree": 0}, "on_each_pair's_order": {"agree": 21, "disagree": 0}}, "r²SCAN against r²SCAN+rVV10": {"on_each_member's_sign": {"agree": 7, "disagree": 0}, "on_each_pair's_order": {"agree": 21, "disagree": 0}, "mean_difference": -0.0857, "mean_absolute_difference_as_percent_of_the_mean_size": 0.2, "mean_absolute_difference_in_changes_between_members_as_percent_of_their_mean_size": 2.6}, "PBEsol against r²SCAN+rVV10": {"on_each_member's_sign": {"agree": 7, "disagree": 0}, "on_each_pair's_order": {"agree": 21, "disagree": 0}, "mean_difference": -1.83, "mean_absolute_difference_as_percent_of_the_mean_size": 1.8, "mean_absolute_difference_in_changes_between_members_as_percent_of_their_mean_size": 6.8}, "LDA against r²SCAN+rVV10": {"on_each_member's_sign": {"agree": 7, "disagree": 0}, "on_each_pair's_order": {"agree": 21, "disagree": 0}, "mean_difference": -0.571, "mean_absolute_difference_as_percent_of_the_mean_size": 1.0, "mean_absolute_difference_in_changes_between_members_as_percent_of_their_mean_size": 11.0}}}]}